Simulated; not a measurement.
{"subject": "Si₃Ge with B on 3.12% of the Ge sites (3.8×10²⁰ cm⁻³)", "series": ["Dopants on 3.12% of the Ge sites of Si₃Ge (3.8×10²⁰ cm⁻³)", "B on Ge in Si₃Ge"], "host": {"name": "Si₃Ge", "space_group": "P-4m2", "conventional_vectors_ang": {"a": [0.0, -3.886, 0.0], "b": [3.886, 0.0, 0.0], "c": [0.0, 0.0, 5.493]}, "about": "Its lattice was relaxed beforehand in our DFT code, with r²SCAN. It's an ordered model of an alloy whose real crystals are usually disordered.", "conduction_edge_at": "M", "valence_edge_at": "Γ"}, "cell": {"about": "One neutral dopant in a periodic cell with the undoped lattice, so the dopants form an ordered array, all of them substitutional, with no pairs, clusters or compensating defects. It doesn't show whether so much can be dissolved, or how much of it would be active in a real sample. In particular, one neutral dopant can't form a negative DX centre by taking another's electron.", "formula": "Ge31Si96B", "nearest_dopants_apart_ang": 15.5, "vectors_ang": [[7.771, 7.771, 10.985], [7.771, -7.771, -10.985], [-7.771, 7.771, -10.985]]}, "structure": {"method": "r²SCAN in VASP 6.6.1 (our patched build), on a k-mesh of 3×3×3, through Γ, with our own optimiser. PBEsol first relaxed 6 starts with no symmetry in a cell of 64 atoms: the dopant on its site, with its neighbours moved out or in, with a bond broken in either of two ways, and shaken. r²SCAN then relaxed the lowest few there, each with the symmetry that it nearly had, and the best once more with no symmetry and a bond stretched. The lowest, and up to three others that might be lower at this concentration, were then relaxed in this cell. A form with less symmetry is taken only if it's lower by about 0.03 eV. In r²SCAN, a dopant whose valence differs from the replaced atom's began with a moment, and unless one is given lost it, or was lower without it. A hybrid's own relaxation, which wasn't run, might trap a carrier that this leaves free.", "site": "Ge site, beside 4 Si", "point_group": "-42m", "keeps_the_site's_symmetry": true, "dopant's_move_ang": 0.0, "bonds_ang": ["Si 2.094", "Si 2.094", "Si 2.094", "Si 2.094"], "the_replaced_atom's_bonds_ang": ["Si 2.396", "Si 2.396", "Si 2.396", "Si 2.396"], "atoms_near_the_dopant_ang": ["B 0.000 0.000 0.000", "Si 0.000 1.696 1.228", "Si 1.695 0.000 -1.228", "Si -1.695 0.000 -1.228", "Si 0.000 -1.696 1.228", "Si -1.913 -1.894 -2.689", "Si -1.894 -1.913 2.689", "Si -1.913 1.894 -2.689", "Si 1.913 -1.894 -2.689", "Si 1.894 1.913 2.689", "Si 1.913 1.894 -2.689", "Ge 0.000 3.806 0.019", "Ge 3.806 0.000 -0.019", "Ge 0.000 -3.806 0.019", "Si 1.895 -1.913 2.689", "Ge -3.806 0.000 -0.019", "Si -1.894 1.913 2.689"]}, "lattice_strain": {"method": "r²SCAN in VASP 6.6.1 (our patched build): the doped cell's stress, less the undoped cell's and corrected for the plane waves' cutoff and the forces left on its atoms, over the host's stiffness. This is the strain that would free the cell, to first order, averaged over the dopant's orientations. It includes the free carriers' own effect. The bands below are at the undoped lattice, and the gap's further change is the undoped host's under this strain, in r²SCAN.", "known_error": "Against measured lattices, for 17 dopants in Si, Ge, diamond, GaAs, GaSb and two oxides, the median error in the strain over the dopants' density was 0.25 Å³, or 9%, with every sign right, which passed our check. In those oxides, Nb's in SrTiO₃ was 1% too large, and Sn's in In₂O₃ 37% too small. It has no layered host.", "mean_linear_strain_percent": -0.262, "by_axis_percent": {"across c": -0.267, "along c": -0.251}, "linear_strain_over_the_dopants'_density_ang3": -6.94, "gap's_further_change_eV": -0.017}, "bands": {"method": "Each method is a self-consistent run in VASP 6.6.1 (our patched build) on the structure above, with a Gaussian smearing of 0.08 eV and no spin–orbit coupling. Our own script unfolds its orbitals by projecting them on the host's Bloch states. A doped cell's band edge is where most of the weight of the host's edge state has gone, so the dopant's own states may lie in the gap beyond it. Where the dopant splits degenerate states, an edge or valley is the mean of those that fold onto one k-point of the cell. Changes are from the same cell with no dopant, and an edge's own shift is against the mean potential at the cores of the host's atoms beyond the dopant's neighbours. A share on an atom is that of the weight within all the atoms' spheres. Carriers count as free where over half of their orbital (or 35%, if that gives a whole number of them) lies on the host's few states nearest the edge, or nearly all on its nearest dozen, and the edge itself holds some. Two filled orbitals that share one such state evenly count as one. The plane waves reach 330 eV, with the PAW files B_GW, Ge_GW and Si_GW. The undoped host's Fermi surface for that many carriers comes from fine k-meshes of its primitive cell, in the same method, at 0 K, and gives the rigid bands' values. The unfolded band's shift and slope at 4 pairs of k-points then give the values with the dopant, and those with the same carriers in a uniform background in its place. Those points lie away from the array's Bragg planes, on HSE06's surface for the nearest of 0.5, 1, 2 or 3 carriers in the cell. An ordered array also slows an orbital just by mixing in the host's states that it folds nearby, as a random alloy wouldn't. So the slope is divided by that which the same mixture of up to 14 of the nearest would have in the rigid bands. The Fermi level and the edges keep the array's repulsion between those states, except among nearly level ones, whose mean is taken. The optical mass is ne²/ε₀ωp², with ωp unscreened, so a measured plasma edge lies lower by about √ε∞. It has no enhancement by phonons. None of these functionals has the carriers' dynamical screening, which narrows a real doped crystal's gap, and only the hybrid has part of their exchange. The array folds host states near the valence edge onto each other, and the dopant's self-consistent potential mixes them. The scattering potential is the root-mean-square matrix element between those that first become nearly level, about 0.25 eV from the edge and 0.49 Å⁻¹ apart, times the cell's volume. Where a second band is nearly level at the same wavevector, the mean includes the element with it too, which may be zero by symmetry. In the Born approximation the rate of scattering between them goes as its square. It isn't a mobility, and says nothing of scattering between other states. It's left out where the dopant mixes them strongly with further levels.", "known_error": "The masses missed our check against measured plasma energies: for 10 pairs of host and dopant, HSE06's median error was 32%, and the meta-GGAs' 19 to 34%. In HSE06, Mo in In₂O₃ got no mass, and counts as a miss. P in Ge was within 1%, Sn in In₂O₃ about 10% too light, C in GaAs 45% too heavy, and Nb in SrTiO₃ 65% too light. Two labs' masses for Al in ZnO themselves differ by a factor of 1.8. The rise of the absorption edge, or of the Fermi level over the valence edge, missed our check: for 10 donors in oxides and GaN, HSE06's was always above the measured one, by a median of 0.24 eV, or 82%, and the meta-GGAs' by 0.23 to 0.29 eV. It had the right order in 39 of the 41 pairs of one lab's samples that differ by over 0.05 eV. The gap's narrowing by carriers missed our check: for Si in β-Ga₂O₃ and Zn in GaAs, HSE06 gave only about 12% of that inferred from measurements, and the meta-GGAs about 5%. In our tests on F in ZnO and Al in Si, a cutoff of 620 eV with finer grids moved the meta-GGAs' change of gap, Fermi level and mass by at most 1%. For Al in 54 atoms of Si, a finer k-mesh moved HSE06's by 3%, 1% and under 1%. The array's shape matters. For 147 dopants in two shapes of cell, scaled to one concentration, r²SCAN's change of gap differed by a median of 0.012 eV (28% of it), and for one in ten by over 0.04 eV, or more than its own size. Between two shapes of cell, for 120 donors and acceptors in r²SCAN, the dopant's effect on the Fermi level differed by a median of 0.006 eV (2% of its depth), and for one in ten by over 0.04 eV (9%). Its effect on the mass differed by under 4% of the mass for nine in ten.", "HSE06, a screened hybrid": {"k_mesh": "2×2×2, shifted off Γ", "spin": "It was run without spin.", "outcome": "Each dopant gives 1 free hole to the host's valence band, or 3.8×10²⁰ cm⁻³.", "undoped_gap_eV": 0.905, "gap_change_eV": -0.015, "conduction_edge": {"shift_eV": 0.04, "weight_kept_percent": 98, "on_the_dopant_percent": 0.4}, "valence_edge": {"shift_eV": 0.055, "weight_kept_percent": 99, "on_the_dopant_percent": 1.0}, "next_valleys": [{"band": "conduction", "at": "0.33 of the way from Γ to Z", "from_the_edge_when_undoped_eV": 0.18, "change_eV": -0.012}], "free_holes": {"with_the_dopant": {"fermi_level_below_the_valence_edge_eV": 0.183, "fermi_level_below_the_conduction_edge_eV": 1.073, "optical_mass_in_electron_masses": 0.325, "unscreened_plasma_energy_eV": 1.26}, "undoped_in_a_uniform_background": {"gap_change_eV": -0.011, "fermi_level_below_the_valence_edge_eV": 0.186, "optical_mass_in_electron_masses": 0.323, "unscreened_plasma_energy_eV": 1.27}, "undoped_with_rigid_bands": {"fermi_level_below_the_valence_edge_eV": 0.18, "optical_mass_in_electron_masses": 0.326, "optical_mass_by_axis": {"across c": 0.327, "along c": 0.324}, "unscreened_plasma_energy_eV": 1.26, "states_at_the_fermi_level_per_eV_cm3": 3.4e+21}}, "band_at_the_fermi_surface": {"slope_over_the_undoped_band's": 1.0, "at_each_pair_of_k_points": [1.0, 1.01, 1.0, 1.0], "with_only_the_seven_nearest_put_down_to_the_array": 1.0, "with_the_array's_own_slowing": 1.0, "weight_kept_percent": 99, "on_the_dopant_percent": 1.0, "mostly_in_its_shell": "p", "on_the_replaced_atom_when_undoped_percent": 1.1}, "scattering_potential_for_holes_eV_ang3": 15.0}, "r²SCAN, a meta-GGA": {"k_mesh": "4×4×4, shifted off Γ", "spin": "It was run without spin.", "outcome": "Each dopant gives 1 free hole to the host's valence band, or 3.8×10²⁰ cm⁻³.", "undoped_gap_eV": 0.553, "gap_change_eV": 0.005, "conduction_edge": {"shift_eV": 0.038, "weight_kept_percent": 98, "on_the_dopant_percent": 0.3}, "valence_edge": {"shift_eV": 0.034, "weight_kept_percent": 99, "on_the_dopant_percent": 1.1}, "next_valleys": [{"band": "conduction", "at": "0.33 of the way from Γ to Z", "from_the_edge_when_undoped_eV": 0.189, "change_eV": -0.011}], "free_holes": {"with_the_dopant": {"fermi_level_below_the_valence_edge_eV": 0.185, "fermi_level_below_the_conduction_edge_eV": 0.742, "optical_mass_in_electron_masses": 0.32, "unscreened_plasma_energy_eV": 1.27}, "undoped_in_a_uniform_background": {"gap_change_eV": 0.008, "fermi_level_below_the_valence_edge_eV": 0.187, "optical_mass_in_electron_masses": 0.319, "unscreened_plasma_energy_eV": 1.28}, "undoped_with_rigid_bands": {"fermi_level_below_the_valence_edge_eV": 0.187, "optical_mass_in_electron_masses": 0.318, "optical_mass_by_axis": {"across c": 0.319, "along c": 0.317}, "unscreened_plasma_energy_eV": 1.28, "states_at_the_fermi_level_per_eV_cm3": 3.4e+21}, "rigid_bands'_change_with_spin_orbit_coupling": {"fermi_level's_depth_eV": 0.036, "optical_mass_percent": 9}}, "band_at_the_fermi_surface": {"slope_over_the_undoped_band's": 0.99, "at_each_pair_of_k_points": [0.99, 1.0, 0.99, 0.99], "with_only_the_seven_nearest_put_down_to_the_array": 0.99, "with_the_array's_own_slowing": 0.99, "weight_kept_percent": 99, "on_the_dopant_percent": 1.0, "mostly_in_its_shell": "p", "on_the_replaced_atom_when_undoped_percent": 1.1}, "scattering_potential_for_holes_eV_ang3": 16.0}, "TASK, a meta-GGA made for band gaps": {"k_mesh": "4×4×4, shifted off Γ", "spin": "It was run without spin.", "outcome": "Each dopant gives 1 free hole to the host's valence band, or 3.8×10²⁰ cm⁻³.", "undoped_gap_eV": 0.757, "gap_change_eV": 0.003, "conduction_edge": {"shift_eV": 0.042, "weight_kept_percent": 99, "on_the_dopant_percent": 0.3}, "valence_edge": {"shift_eV": 0.039, "weight_kept_percent": 99, "on_the_dopant_percent": 1.0}, "next_valleys": [{"band": "conduction", "at": "0.33 of the way from Γ to Z", "from_the_edge_when_undoped_eV": 0.254, "change_eV": -0.013}], "free_holes": {"with_the_dopant": {"fermi_level_below_the_valence_edge_eV": 0.207, "fermi_level_below_the_conduction_edge_eV": 0.966, "optical_mass_in_electron_masses": 0.292, "unscreened_plasma_energy_eV": 1.33}, "undoped_in_a_uniform_background": {"gap_change_eV": 0.008, "fermi_level_below_the_valence_edge_eV": 0.209, "optical_mass_in_electron_masses": 0.29, "unscreened_plasma_energy_eV": 1.34}, "undoped_with_rigid_bands": {"fermi_level_below_the_valence_edge_eV": 0.209, "optical_mass_in_electron_masses": 0.29, "optical_mass_by_axis": {"across c": 0.291, "along c": 0.289}, "unscreened_plasma_energy_eV": 1.34, "states_at_the_fermi_level_per_eV_cm3": 3e+21}}, "band_at_the_fermi_surface": {"slope_over_the_undoped_band's": 0.99, "at_each_pair_of_k_points": [0.99, 1.0, 0.99, 0.99], "with_only_the_seven_nearest_put_down_to_the_array": 0.99, "with_the_array's_own_slowing": 0.99, "weight_kept_percent": 99, "on_the_dopant_percent": 1.1, "mostly_in_its_shell": "p", "on_the_replaced_atom_when_undoped_percent": 1.1}, "scattering_potential_for_holes_eV_ang3": 16.0}, "LAK, a meta-GGA made for gaps and bonding": {"k_mesh": "4×4×4, shifted off Γ", "spin": "It was run without spin.", "outcome": "Each dopant gives 1 free hole to the host's valence band, or 3.8×10²⁰ cm⁻³.", "undoped_gap_eV": 0.928, "gap_change_eV": 0.003, "conduction_edge": {"shift_eV": 0.039, "weight_kept_percent": 98, "on_the_dopant_percent": 0.3}, "valence_edge": {"shift_eV": 0.037, "weight_kept_percent": 99, "on_the_dopant_percent": 1.1}, "next_valleys": [{"band": "conduction", "at": "0.33 of the way from Γ to Z", "from_the_edge_when_undoped_eV": 0.156, "change_eV": -0.009}], "free_holes": {"with_the_dopant": {"fermi_level_below_the_valence_edge_eV": 0.18, "fermi_level_below_the_conduction_edge_eV": 1.111, "optical_mass_in_electron_masses": 0.337, "unscreened_plasma_energy_eV": 1.24}, "undoped_in_a_uniform_background": {"gap_change_eV": 0.007, "fermi_level_below_the_valence_edge_eV": 0.182, "optical_mass_in_electron_masses": 0.335, "unscreened_plasma_energy_eV": 1.25}, "undoped_with_rigid_bands": {"fermi_level_below_the_valence_edge_eV": 0.182, "optical_mass_in_electron_masses": 0.334, "optical_mass_by_axis": {"across c": 0.335, "along c": 0.333}, "unscreened_plasma_energy_eV": 1.25, "states_at_the_fermi_level_per_eV_cm3": 3.4e+21}}, "band_at_the_fermi_surface": {"slope_over_the_undoped_band's": 0.99, "at_each_pair_of_k_points": [0.99, 0.99, 0.99, 0.99], "with_only_the_seven_nearest_put_down_to_the_array": 0.99, "with_the_array's_own_slowing": 0.99, "weight_kept_percent": 99, "on_the_dopant_percent": 1.1, "mostly_in_its_shell": "p", "on_the_replaced_atom_when_undoped_percent": 1.1}, "scattering_potential_for_holes_eV_ang3": 16.0}, "agreement": "The methods agree on the number of free carriers. At the undoped lattice the gap narrows in HSE06, and changes by no more than 0.01 eV in r²SCAN, TASK and LAK. Against the rigid bands', the optical mass changes by no more than 8% in HSE06, r²SCAN, TASK and LAK."}, "run_times": ["PBEsol relaxation of a doped cell in VASP, 6 runs (64 atoms): 268 to 491 s each on 8 vCPUs (AMD EPYC).", "r²SCAN relaxation of a doped cell in VASP (64 atoms): 919 s on 16 vCPUs (AMD EPYC).", "r²SCAN relaxation of a doped cell in VASP, 2 runs (64 to 128 atoms): 1,212 to 1,679 s each on 32 vCPUs (AMD EPYC, Intel Xeon).", "r²SCAN bands of the doped cell in VASP (128 atoms): 2,155 s on 32 vCPUs (AMD EPYC).", "r²SCAN stress of the doped cell in VASP (128 atoms): 1,965 s on 32 vCPUs (AMD EPYC).", "r²SCAN stress of the undoped cell in VASP (128 atoms): 2,917 s on 32 vCPUs (AMD EPYC).", "r²SCAN bands of the undoped cell in VASP (128 atoms): 1,319 s on 32 vCPUs (AMD EPYC).", "r²SCAN bands of the undoped cell with carriers in a uniform background in VASP (128 atoms): 1,868 s on 32 vCPUs (AMD EPYC).", "TASK bands of the doped cell in VASP (128 atoms): 1,369 s on 32 vCPUs (Intel Xeon).", "TASK bands of the undoped cell in VASP (128 atoms): 1,577 s on 32 vCPUs (AMD EPYC).", "TASK bands of the undoped cell with carriers in a uniform background in VASP (128 atoms): 1,744 s on 32 vCPUs (AMD EPYC).", "LAK bands of the doped cell in VASP (128 atoms): 2,109 s on 32 vCPUs (Intel Xeon).", "LAK bands of the undoped cell in VASP (128 atoms): 1,710 s on 32 vCPUs (AMD EPYC).", "LAK bands of the undoped cell with carriers in a uniform background in VASP (128 atoms): 1,680 s on 32 vCPUs (Intel Xeon).", "HSE06 bands of the doped cell in VASP (128 atoms): 16,091 s on 32 vCPUs (AMD EPYC).", "HSE06 bands of the undoped cell in VASP (128 atoms): 13,895 s on 32 vCPUs (AMD EPYC).", "HSE06 bands of the undoped cell with carriers in a uniform background in VASP (128 atoms): 13,331 s on 32 vCPUs (AMD EPYC)."]}